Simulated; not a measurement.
{"material": "ZrN on H-terminated diamond(001)", "family": "contacts to diamond", "design": {"semiconductor": "diamond", "face": "(001)", "contact": "ZrN", "termination": "H"}, "name": "ZrN on H-terminated diamond(001)", "semiconductor": "diamond", "semiconductor_face": "(001)", "contact": "ZrN", "contact_structure": "rock salt", "contact_space_group": "Fm-3m", "spin": "none, so any magnetic order is left out", "terminating_element": "H", "segregated_element": null, "method": "Periodic cells of alternating semiconductor and contact, each with two interfaces and its own orientation of the contact, which takes the strain. The learned potential PET-MAD chose each cell's endings and arrangement. Our DFT code then relaxed all but the semiconductor's middle in r²SCAN (PAW, 480 eV). A barrier joins r²SCAN's Fermi level to the bulk's HSE06 band edges through the electrostatic potential in that middle, with spin–orbit coupling in the valence edge. It and the interface energy are means of the cell's two interfaces. The interface energy is against the bulk semiconductor and the strained contact, whose strain energy is the learned potential's, at the chemical potentials given, which are in the middle of any range that is left free, and against the pure element for any added atoms. That with no reservoir has each cell at the potentials that favour it least, of those that the two crystals allow. A relaxation has settled once its forces are under 0.12 eV/Å and the next step promises under 0.03 eV, or once they are under 0.35 eV/Å and two steps have gained under 0.03 eV.", "check_against_measurements": {"summary": "This method failed its comparison with measurements on such contacts. Against published hole barriers of 38 contacts on bare or terminated diamond, it was 0.62 eV off (root mean square), and 0.31 eV too high on average. The difference between two contacts or terminations was 0.66 eV off, which ties with the 0.67 eV of predicting none. Compounds and interface energies are unchecked. That comparison came before terminated faces were made to keep their order, and a rerun of most of those cases was no better. The calculated gap is 5.30 eV, against a measured 5.47 (as quoted by Baumann and Nemanich, Journal of Applied Physics 83, 2072, 1998). So these values are this method's, and aren't known to be a real contact's.", "properties": {}}, "notes": ["with one cell, the barrier is that of the arrangement found, and another search could give a different one", "every interface is clean and at 0 K; the search lets the outer 3 to 4 Å of each crystal mix, which for a reactive metal can take up most or all of the contact, as that may be only 11 Å thick", "the search is short and can miss the lowest arrangement, and the barriers have no image lowering or band bending", "the k-mesh is shifted to leave out the zone's centre, so states at a band's very edge aren't sampled; a negative barrier means that the Fermi level lies in the band, and its size is rough", "VASP supplied the band edges' small steps from the k-mesh to the true extrema, and the spin–orbit shift", "each face has one terminating atom for each of its outer atoms, and the search favoured arrangements that keep that layer on it under the contact"], "electron_barrier_eV": 2.92, "hole_barrier_eV": 2.38, "hse06_band_gap_eV": 5.3, "interface_energy_J_per_m2": 1.55, "interface_energy_with_no_reservoir_J_per_m2": 1.55, "values_are": "means over the cells", "cells_without_a_result": 0, "barrier_standard_error_eV": 0.14, "barrier_standard_error_is": "from the 0.14 eV by which such a contact's cells usually scatter", "chemical_potentials_against_the_elements_eV": {"C": 0.0, "Zr": -1.94, "N": -1.94}, "cells": [{"contact_face": "(100)", "contact_strains_percent": [-1.8, -1.8], "area_angstrom2": 50.7, "formula": "C176H16N30Zr30", "electron_barrier_eV": 2.92, "hole_barrier_eV": 2.38, "interface_energy_J_per_m2": 1.55, "k_mesh": [4, 4, 1], "largest_force_eV_per_angstrom": 0.272, "relaxation_settled": true, "thickest_mixed_layer_angstrom": 0.0, "contact_atoms": 60, "contact_atoms_over_3.6_angstrom_from_the_semiconductors": 60, "structure_from_the_learned_potential": {"lattice_angstrom": [[5.035, 5.035, 0.0], [-5.035, 5.035, 0.0], [-0.845, 0.312, 37.368]], "species": ["N", "N", "N", "N", "N", "Zr", "Zr", "Zr", "Zr", "Zr", "Zr", "Zr", "Zr", "Zr", "Zr", "N", "N", "N", "N", "N", "H", "H", "H", "H", "H", "H", "H", "H", "C", "C", "C", "C", "C", "C", "C", "C", "C", "C", "C", "C", "C", "C", "C", "C", "C", "C", "C", "C", "C", "C", "C", "C", "C", "C", "C", "C", "C", "C", "C", "C", "C", "C", "C", "C", "C", "C", "C", "C", "C", "C", "C", "C", "C", "C", "C", "C", "C", "C", "C", "C", "C", "C", "C", "C", "C", "C", "C", "C", "C", "C", "C", "C", "C", "C", "C", "C", "C", "C", "C", "C", "C", "C", "C", "C", "C", "C", "C", "C", "C", "C", "C", "C", "C", "C", "C", "C", "C", "C", "C", "C", "C", "C", "C", "C", "C", "C", "C", "C", "C", "C", "C", "C", "C", "C", "C", "C", "C", "C", "C", "C", "C", "C", "C", "C", "C", "C", "C", "C", "C", "C", "C", "C", "C", "C", "C", "C", "C", "C", "C", "C", "C", "C", "C", "C", "C", "C", "C", "C", "C", "C", "C", "C", "C", "C", "C", "C", "C", "C", "C", "C", "C", "C", "C", "C", "C", "C", "C", "C", "C", "C", "C", "C", "C", "C", "C", "C", "C", "C", "C", "C", "C", "C", "C", "C", "H", "H", "H", "H", "H", "H", "H", "H", "N", "N", "N", "N", "N", "Zr", "Zr", "Zr", "Zr", "Zr", "Zr", "Zr", "Zr", "Zr", "Zr", "N", "N", "N", "N", "N", "N", "N", "N", "N", "N", "Zr", "Zr", "Zr", "Zr", "Zr", "N", "N", "N", "N", "N", "Zr", "Zr", "Zr", "Zr", "Zr"], "cartesian_positions_angstrom": [[0.349, 1.898, -14.728], [-2.673, 2.906, -14.728], [-0.659, 8.949, -14.726], [1.356, 4.92, -14.727], [-1.665, 5.928, -14.725], [0.346, 6.937, -14.777], [-0.66, 3.913, -14.776], [3.368, 5.928, -14.774], [-3.682, 4.922, -14.774], [2.36, 2.906, -14.772], [-2.673, 2.908, -12.549], [1.352, 4.919, -12.55], [0.349, 1.894, -12.545], [-0.661, 8.949, -12.544], [-1.66, 5.929, -12.547], [0.351, 6.937, -12.389], [-0.658, 3.914, -12.386], [-3.677, 4.919, -12.381], [3.366, 5.928, -12.378], [2.362, 2.906, -12.38], [1.255, 6.294, -9.838], [-1.26, 8.814, -9.834], [-1.243, 3.783, -9.835], [-1.246, 6.292, -9.832], [1.255, 3.763, -9.823], [1.257, 1.25, -9.836], [-3.788, 3.78, -9.825], [-1.243, 1.273, -9.824], [-0.805, 8.812, -8.827], [0.817, 6.294, -8.831], [-0.805, 1.266, -8.822], [-0.811, 3.777, -8.83], [0.808, 3.779, -8.818], [-0.802, 6.292, -8.82], [0.813, 1.258, -8.83], [0.811, 8.808, -8.819], [1.172, 7.551, -8.019], [3.868, 5.038, -8.02], [-1.164, 7.552, -8.017], [1.171, 5.042, -8.017], [-1.166, 5.032, -8.017], [-1.164, 2.523, -8.013], [1.168, 2.516, -8.02], [-3.864, 5.034, -8.02], [2.52, 5.033, -7.207], [2.518, 2.521, -7.208], [2.52, 7.554, -7.204], [-2.516, 5.036, -7.209], [0.006, 7.555, -7.03], [0.004, 5.037, -7.028], [0.002, 10.072, -7.031], [0.004, 2.519, -7.025], [-2.52, 3.781, -6.279], [-2.517, 6.293, -6.279], [2.521, 3.78, -6.278], [2.513, 6.291, -6.279], [0.005, 1.257, -6.175], [-0.002, 3.78, -6.173], [0.005, 6.295, -6.178], [0.006, 8.815, -6.181], [3.764, 6.295, -5.34], [-1.274, 3.774, -5.332], [-1.268, 6.295, -5.34], [1.272, 6.295, -5.333], [-3.764, 3.779, -5.335], [1.273, 3.778, -5.336], [-3.761, 6.298, -5.334], [3.771, 3.777, -5.337], [-1.274, 5.037, -4.451], [3.764, 5.037, -4.448], [-1.273, 7.551, -4.449], [-3.762, 5.038, -4.448], [1.273, 5.036, -4.447], [1.273, 2.52, -4.446], [1.272, 7.556, -4.446], [-1.271, 2.515, -4.446], [0.0, 0.0, -3.561], [0.0, 2.518, -3.561], [-2.518, 2.518, -3.561], [-2.518, 5.036, -3.561], [2.518, 2.518, -3.561], [2.518, 5.036, -3.561], [0.0, 5.036, -3.561], [0.0, 7.553, -3.561], [0.0, 1.259, -2.67], [0.0, 3.777, -2.67], [-2.518, 3.777, -2.67], [-2.518, 6.294, -2.67], [2.518, 3.777, -2.67], [2.518, 6.294, -2.67], [0.0, 6.294, -2.67], [0.0, 8.812, -2.67], [-3.777, 3.777, -1.78], [1.259, 1.259, -1.78], [-1.259, 1.259, -1.78], [-1.259, 3.777, -1.78], [-1.259, 6.294, -1.78], [3.777, 3.777, -1.78], [1.259, 3.777, -1.78], [1.259, 6.294, -1.78], [-3.777, 5.036, -0.89], [1.259, 2.518, -0.89], [-1.259, 2.518, -0.89], [-1.259, 5.036, -0.89], [-1.259, 7.553, -0.89], [3.777, 5.036, -0.89], [1.259, 5.036, -0.89], [1.259, 7.553, -0.89], [-2.518, 2.518, 0.0], [-2.518, 5.036, 0.0], [0.0, 0.0, 0.0], [0.0, 2.518, 0.0], [0.0, 5.036, 0.0], [0.0, 7.553, 0.0], [2.518, 2.518, 0.0], [2.518, 5.036, 0.0], [-2.518, 3.777, 0.89], [-2.518, 6.294, 0.89], [0.0, 1.259, 0.89], [0.0, 3.777, 0.89], [0.0, 6.294, 0.89], [0.0, 8.812, 0.89], [2.518, 3.777, 0.89], [2.518, 6.294, 0.89], [-1.259, 1.259, 1.78], [-1.259, 3.777, 1.78], [-3.777, 3.777, 1.78], [1.259, 1.259, 1.78], [1.259, 3.777, 1.78], [1.259, 6.294, 1.78], [-1.259, 6.294, 1.78], [3.777, 3.777, 1.78], [-1.259, 2.518, 2.67], [-1.259, 5.036, 2.67], [-3.777, 5.036, 2.67], [1.259, 2.518, 2.67], [1.259, 5.036, 2.67], [1.259, 7.553, 2.67], [-1.259, 7.553, 2.67], [3.777, 5.036, 2.67], [0.0, 0.0, 3.561], [0.0, 2.518, 3.561], [-2.518, 2.518, 3.561], [-2.518, 5.036, 3.561], [2.518, 2.518, 3.561], [2.518, 5.036, 3.561], [0.0, 5.036, 3.561], [0.0, 7.553, 3.561], [-2.516, 3.776, 4.44], [-2.518, 6.295, 4.441], [2.516, 3.778, 4.439], [2.517, 6.293, 4.444], [-0.001, 8.811, 4.454], [-0.002, 6.294, 4.454], [-0.0, 1.259, 4.452], [0.001, 3.777, 4.453], [-3.765, 6.293, 5.336], [3.761, 3.777, 5.336], [-3.761, 3.778, 5.334], [1.27, 6.295, 5.338], [-1.274, 6.299, 5.339], [-1.271, 3.776, 5.335], [3.763, 6.293, 5.339], [1.273, 3.78, 5.336], [-3.767, 5.033, 6.226], [-1.275, 5.036, 6.223], [3.761, 5.033, 6.228], [1.276, 7.555, 6.225], [-1.278, 7.558, 6.229], [1.274, 5.036, 6.227], [-1.277, 2.519, 6.225], [1.273, 2.519, 6.222], [-5.038, 5.038, 7.065], [-0.001, 2.521, 7.063], [-0.0, 5.034, 7.059], [-0.0, 7.553, 7.065], [-2.52, 5.041, 7.166], [2.518, 5.034, 7.166], [2.515, 7.558, 7.169], [-2.522, 7.554, 7.166], [-0.005, 1.262, 7.914], [-0.004, 3.781, 7.914], [-0.002, 6.291, 7.912], [-0.001, 8.814, 7.914], [2.514, 6.296, 8.086], [-2.524, 3.78, 8.093], [-2.521, 6.3, 8.098], [2.516, 3.772, 8.093], [1.165, 6.299, 8.897], [-1.173, 1.259, 8.9], [1.158, 1.261, 8.907], [1.163, 3.782, 8.901], [-1.168, 8.818, 8.905], [-1.173, 3.78, 8.902], [1.162, 8.809, 8.905], [-1.168, 6.298, 8.905], [4.216, 5.041, 9.718], [0.803, 5.041, 9.702], [0.811, 7.551, 9.714], [0.806, 2.525, 9.71], [-4.238, 5.034, 9.71], [-0.814, 2.52, 9.702], [-0.813, 5.036, 9.708], [-0.804, 7.557, 9.708], [3.781, 5.034, 10.724], [1.226, 5.037, 10.712], [1.241, 7.559, 10.721], [-1.248, 2.52, 10.709], [1.25, 2.52, 10.72], [-3.795, 5.038, 10.718], [-1.247, 7.563, 10.717], [-1.256, 5.042, 10.716], [3.525, 4.227, 13.29], [-2.513, 6.24, 13.291], [1.519, 8.253, 13.29], [-0.501, 2.209, 13.294], [0.508, 5.235, 13.294], [-0.503, 7.251, 13.457], [1.507, 3.216, 13.458], [-4.528, 5.23, 13.457], [-1.503, 4.228, 13.458], [2.519, 6.24, 13.46], [-2.516, 6.239, 15.679], [3.526, 4.224, 15.681], [1.512, 8.254, 15.681], [-0.502, 2.209, 15.683], [0.505, 5.233, 15.683], [1.513, 3.216, 15.636], [-1.507, 4.225, 15.636], [-0.501, 7.246, 15.638], [2.521, 6.238, 15.638], [-4.529, 5.23, 15.638], [0.508, 5.232, 18.02], [-0.499, 2.21, 18.02], [3.529, 4.225, 18.019], [-2.513, 6.239, 18.018], [1.516, 8.253, 18.019], [-4.529, 5.233, 17.95], [-0.501, 7.247, 17.95], [-1.508, 4.226, 17.95], [2.521, 6.24, 17.951], [1.514, 3.218, 17.95], [-1.505, 4.225, 20.256], [2.524, 6.24, 20.257], [1.517, 3.218, 20.257], [-4.526, 5.232, 20.257], [-0.497, 7.247, 20.255], [3.529, 4.226, 20.327], [-2.513, 6.241, 20.327], [1.515, 8.255, 20.326], [0.508, 5.233, 20.327], [-0.499, 2.212, 20.327]]}, "structure_relaxed_in_r2scan": {"lattice_angstrom": [[5.035, 5.035, 0.0], [-5.035, 5.035, 0.0], [-0.849, 0.322, 37.596]], "species": ["N", "N", "N", "N", "N", "Zr", "Zr", "Zr", "Zr", "Zr", "Zr", "Zr", "Zr", "Zr", "Zr", "N", "N", "N", "N", "N", "H", "H", "H", "H", "H", "H", "H", "H", "C", "C", "C", "C", "C", "C", "C", "C", "C", "C", "C", "C", "C", "C", "C", "C", "C", "C", "C", "C", "C", "C", "C", "C", "C", "C", "C", "C", "C", "C", "C", "C", "C", "C", "C", "C", "C", "C", "C", "C", "C", "C", "C", "C", "C", "C", "C", "C", "C", "C", "C", "C", "C", "C", "C", "C", "C", "C", "C", "C", "C", "C", "C", "C", "C", "C", "C", "C", "C", "C", "C", "C", "C", "C", "C", "C", "C", "C", "C", "C", "C", "C", "C", "C", "C", "C", "C", "C", "C", "C", "C", "C", "C", "C", "C", "C", "C", "C", "C", "C", "C", "C", "C", "C", "C", "C", "C", "C", "C", "C", "C", "C", "C", "C", "C", "C", "C", "C", "C", "C", "C", "C", "C", "C", "C", "C", "C", "C", "C", "C", "C", "C", "C", "C", "C", "C", "C", "C", "C", "C", "C", "C", "C", "C", "C", "C", "C", "C", "C", "C", "C", "C", "C", "C", "C", "C", "C", "C", "C", "C", "C", "C", "C", "C", "C", "C", "C", "C", "C", "C", "C", "C", "C", "C", "C", "C", "H", "H", "H", "H", "H", "H", "H", "H", "N", "N", "N", "N", "N", "Zr", "Zr", "Zr", "Zr", "Zr", "Zr", "Zr", "Zr", "Zr", "Zr", "N", "N", "N", "N", "N", "N", "N", "N", "N", "N", "Zr", "Zr", "Zr", "Zr", "Zr", "N", "N", "N", "N", "N", "Zr", "Zr", "Zr", "Zr", "Zr"], "cartesian_positions_angstrom": [[0.348, 1.893, -14.865], [-2.673, 2.9, -14.864], [-0.659, 8.943, -14.864], [1.356, 4.914, -14.864], [-1.666, 5.921, -14.864], [0.348, 6.928, -14.962], [-0.659, 3.907, -14.96], [3.369, 5.92, -14.959], [-3.68, 4.914, -14.96], [2.363, 2.9, -14.959], [-2.673, 2.9, -12.72], [1.354, 4.913, -12.716], [0.349, 1.891, -12.715], [-0.659, 8.943, -12.713], [-1.664, 5.922, -12.716], [0.349, 6.929, -12.575], [-0.658, 3.906, -12.573], [-3.68, 4.914, -12.569], [3.368, 5.921, -12.567], [2.362, 2.899, -12.565], [1.229, 6.298, -9.841], [-1.25, 8.81, -9.839], [-1.229, 3.782, -9.845], [-1.238, 6.299, -9.845], [1.24, 3.768, -9.839], [1.245, 1.256, -9.838], [-3.801, 3.783, -9.844], [-1.241, 1.258, -9.843], [-0.811, 8.812, -8.833], [0.81, 6.294, -8.83], [-0.813, 1.259, -8.835], [-0.812, 3.778, -8.833], [0.809, 3.778, -8.832], [-0.812, 6.293, -8.835], [0.81, 1.261, -8.832], [0.812, 8.813, -8.834], [1.168, 7.555, -8.024], [3.868, 5.035, -8.022], [-1.168, 7.552, -8.023], [1.169, 5.036, -8.021], [-1.168, 5.036, -8.022], [-1.168, 2.518, -8.025], [1.169, 2.52, -8.022], [-3.867, 5.036, -8.022], [2.518, 5.036, -7.212], [2.518, 2.516, -7.214], [2.518, 7.554, -7.216], [-2.518, 5.037, -7.212], [0.0, 7.554, -7.032], [0.0, 5.037, -7.029], [0.001, 10.07, -7.03], [-0.001, 2.517, -7.032], [-2.517, 3.777, -6.288], [-2.518, 6.295, -6.285], [2.516, 3.774, -6.288], [2.518, 6.296, -6.287], [0.0, 1.258, -6.177], [0.002, 3.777, -6.179], [0.001, 6.296, -6.177], [0.001, 8.811, -6.178], [3.762, 6.296, -5.34], [-1.272, 3.778, -5.342], [-1.273, 6.295, -5.34], [1.274, 6.293, -5.341], [-3.762, 3.776, -5.341], [1.274, 3.776, -5.339], [-3.762, 6.293, -5.34], [3.761, 3.778, -5.342], [-1.273, 5.036, -4.452], [3.763, 5.036, -4.452], [-1.272, 7.554, -4.452], [-3.763, 5.034, -4.451], [1.272, 5.036, -4.451], [1.272, 2.516, -4.451], [1.273, 7.552, -4.452], [-1.273, 2.52, -4.451], [0.0, 0.0, -3.561], [0.0, 2.518, -3.561], [-2.518, 2.518, -3.561], [-2.518, 5.036, -3.561], [2.518, 2.518, -3.561], [2.518, 5.036, -3.561], [0.0, 5.036, -3.561], [0.0, 7.553, -3.561], [0.0, 1.259, -2.67], [0.0, 3.777, -2.67], [-2.518, 3.777, -2.67], [-2.518, 6.294, -2.67], [2.518, 3.777, -2.67], [2.518, 6.294, -2.67], [0.0, 6.294, -2.67], [0.0, 8.812, -2.67], [-3.777, 3.777, -1.78], [1.259, 1.259, -1.78], [-1.259, 1.259, -1.78], [-1.259, 3.777, -1.78], [-1.259, 6.294, -1.78], [3.777, 3.777, -1.78], [1.259, 3.777, -1.78], [1.259, 6.294, -1.78], [-3.777, 5.036, -0.89], [1.259, 2.518, -0.89], [-1.259, 2.518, -0.89], [-1.259, 5.036, -0.89], [-1.259, 7.553, -0.89], [3.777, 5.036, -0.89], [1.259, 5.036, -0.89], [1.259, 7.553, -0.89], [-2.518, 2.518, 0.0], [-2.518, 5.036, 0.0], [0.0, 0.0, 0.0], [0.0, 2.518, 0.0], [0.0, 5.036, 0.0], [0.0, 7.553, 0.0], [2.518, 2.518, 0.0], [2.518, 5.036, 0.0], [-2.518, 3.777, 0.89], [-2.518, 6.294, 0.89], [0.0, 1.259, 0.89], [0.0, 3.777, 0.89], [0.0, 6.294, 0.89], [0.0, 8.812, 0.89], [2.518, 3.777, 0.89], [2.518, 6.294, 0.89], [-1.259, 1.259, 1.78], [-1.259, 3.777, 1.78], [-3.777, 3.777, 1.78], [1.259, 1.259, 1.78], [1.259, 3.777, 1.78], [1.259, 6.294, 1.78], [-1.259, 6.294, 1.78], [3.777, 3.777, 1.78], [-1.259, 2.518, 2.67], [-1.259, 5.036, 2.67], [-3.777, 5.036, 2.67], [1.259, 2.518, 2.67], [1.259, 5.036, 2.67], [1.259, 7.553, 2.67], [-1.259, 7.553, 2.67], [3.777, 5.036, 2.67], [0.0, 0.0, 3.561], [0.0, 2.518, 3.561], [-2.518, 2.518, 3.561], [-2.518, 5.036, 3.561], [2.518, 2.518, 3.561], [2.518, 5.036, 3.561], [0.0, 5.036, 3.561], [0.0, 7.553, 3.561], [-2.517, 3.776, 4.446], [-2.517, 6.295, 4.446], [2.516, 3.776, 4.445], [2.514, 6.295, 4.446], [0.0, 8.812, 4.457], [-0.001, 6.294, 4.457], [-0.001, 1.258, 4.457], [-0.002, 3.777, 4.458], [-3.762, 6.295, 5.338], [3.761, 3.777, 5.338], [-3.762, 3.776, 5.339], [1.272, 6.294, 5.34], [-1.273, 6.292, 5.34], [-1.275, 3.777, 5.341], [3.76, 6.295, 5.338], [1.273, 3.776, 5.34], [-3.761, 5.036, 6.226], [-1.274, 5.035, 6.23], [3.761, 5.036, 6.227], [1.275, 7.553, 6.229], [-1.275, 7.553, 6.227], [1.272, 5.035, 6.229], [-1.275, 2.518, 6.229], [1.273, 2.517, 6.228], [-5.036, 5.036, 7.064], [-0.001, 2.517, 7.068], [-0.0, 5.036, 7.07], [-0.0, 7.555, 7.067], [-2.519, 5.035, 7.175], [2.517, 5.036, 7.174], [2.517, 7.55, 7.177], [-2.519, 7.556, 7.175], [-0.0, 1.257, 7.92], [0.001, 3.776, 7.919], [0.0, 6.296, 7.92], [-0.0, 8.814, 7.92], [2.518, 6.293, 8.103], [-2.517, 3.775, 8.1], [-2.517, 6.296, 8.099], [2.518, 3.778, 8.102], [1.171, 6.293, 8.909], [-1.17, 1.258, 8.909], [1.17, 1.258, 8.908], [1.171, 3.779, 8.909], [-1.17, 8.812, 8.909], [-1.17, 3.778, 8.908], [1.17, 8.812, 8.908], [-1.171, 6.296, 8.908], [4.22, 5.035, 9.719], [0.816, 5.035, 9.718], [0.813, 7.552, 9.716], [0.811, 2.52, 9.714], [-4.227, 5.037, 9.717], [-0.812, 2.518, 9.715], [-0.806, 5.036, 9.713], [-0.81, 7.552, 9.718], [3.795, 5.028, 10.728], [1.231, 5.034, 10.731], [1.24, 7.559, 10.724], [-1.228, 2.516, 10.727], [1.238, 2.511, 10.727], [-3.788, 5.037, 10.724], [-1.247, 7.556, 10.726], [-1.234, 5.045, 10.724], [3.526, 4.23, 13.409], [-2.515, 6.244, 13.406], [1.514, 8.258, 13.41], [-0.501, 2.214, 13.417], [0.505, 5.238, 13.417], [-0.502, 7.252, 13.554], [1.511, 3.221, 13.556], [-4.529, 5.235, 13.554], [-1.507, 4.23, 13.557], [2.52, 6.243, 13.562], [-2.516, 6.244, 15.798], [3.527, 4.229, 15.798], [1.513, 8.258, 15.798], [-0.501, 2.215, 15.8], [0.506, 5.236, 15.8], [1.514, 3.223, 15.705], [-1.509, 4.229, 15.705], [-0.501, 7.25, 15.705], [2.52, 6.244, 15.706], [-4.53, 5.236, 15.705], [0.506, 5.237, 18.12], [-0.501, 2.215, 18.12], [3.527, 4.229, 18.12], [-2.516, 6.243, 18.119], [1.513, 8.258, 18.119], [-4.529, 5.236, 18.029], [-0.501, 7.251, 18.03], [-1.508, 4.23, 18.03], [2.52, 6.243, 18.03], [1.512, 3.221, 18.03], [-1.508, 4.229, 20.314], [2.52, 6.243, 20.315], [1.513, 3.222, 20.315], [-4.53, 5.236, 20.314], [-0.501, 7.251, 20.314], [3.527, 4.229, 20.405], [-2.514, 6.244, 20.404], [1.513, 8.258, 20.404], [0.505, 5.236, 20.404], [-0.501, 2.215, 20.404]]}}], "run_times": ["structure search with the learned potential PET-MAD (252 atoms): 1,546 s on 16 vCPUs (AMD EPYC).", "r²SCAN relaxation in our DFT code (252 atoms): 363 s on 16 vCPUs (Intel Xeon).", "r²SCAN single point in our DFT code (252 atoms): 597 s on 16 vCPUs (Intel Xeon)."]}